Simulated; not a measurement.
{"film": "amorphous In–Zn oxide (In:Zn = 1:2)", "defect": "one added H", "method": "Plane-wave PAW DFT in VASP 6.6.1, with the potentials In_d, Ga_d_GW, Zn, O and H, at 450 eV, in a periodic amorphous cell of about 72 metal atoms, made self-consistent at the one k-point (¼, ¼, ¼). Each run begins with a rough one in PBEsol, which in a charged cell gives a BRMIX warning, as it starts from neutral atoms. Every run is a single point at a structure that r²SCAN relaxed in our DFT code, in a cell that a learned potential had quenched. A defect's structure is a minimum from a search about one site. It needn't be the lowest there, nor its charge the stable one. The cell has one defect for about 100 O, and a uniform background cancels any charge. Its O are matched to the perfect film's by the least movement, which also names any vacant site, and a distance from the defect is from the nearest of that site and its H. r²SCAN and LAK are meta-GGAs, and HSE06 is a screened hybrid. A quadrupole coupling, as NMR sees it, is C_Q = eQV_zz/h, where V_zz is the largest principal value in size of the electric field gradient at the nucleus, with the atoms at rest and no spin. η is that tensor's asymmetry, from 0 to 1, and near 1 the sign of C_Q means little. Q is 2.85783 for ²H, −25.58 for ¹⁷O, 772 for ¹¹⁵In, 107 for ⁷¹Ga and 122 for ⁶⁷Zn, in mb (Pyykkö, Mol. Phys. 116, 1328, 2018), the last good to 8%. The cores are frozen, so their polarisation is left out. The atoms described are any H, any hydroxyl's O, the nearest metal to any H on metal and, where electrons are trapped, the nearby metal or pair of metals whose spheres gain most s electrons in r²SCAN. Beside an H, those must also match the metals that hold the electrons in our DFT code. If that leaves no O or no metal, the most changed one is added, which is that within 4 Å whose 1s level the defect moves most, up or down. In, Ga and Zn count as bonded to O within 2.65, 2.35 and 2.5 Å, and to H within 2.45, 2.2 and 2.25, and H to O within 1.3.", "film's_making": "The film is modelled by 7 cubic, periodic and stoichiometric cells of 156 atoms, with no surface and no hydrogen of their own. A learned potential cooled each from a melt, at 10 K/ps from 1,900 to 700 K, at no pressure. 1 more of this film's cells was dropped for beginning to crystallise. r²SCAN relaxed the cells to zero pressure, though a cube keeps a shear stress of about 1 GPa, and aged them: it put a vacancy (neutral, and +2) or a proton at each O, or a hydride beside each metal atom, relaxed, undid that and relaxed again, and kept any form that was over 0.04 eV lower with no O–O or metal–metal bond. A wider search can still find lower ones. A sputtered or ALD film isn't made so, and its structure may differ.", "known_errors": "Against PySCF's r²SCAN with all electrons in 11 small molecules, the gradients at In, Ga and Zn were on average 10 to 12% too small with the usual potentials, and 2 to 4% with semicore ones, which free the next s and p shells. With either they were about 4% too small at O, and 3% too large at H. In four cells of amorphous InGaZnO₄, semicore potentials raised In's by 10%, Ga's by 9% and Zn's by 4%. No value here is corrected for that. In five defects' cells with the usual potentials, a cutoff of 600 eV or four k-points moved an element's in r²SCAN by under 1% on average. No larger cell was tried, and no second code has repeated a film.", "lab_check": "Against seven measured couplings of Zn, Ga and O in crystalline oxides and hydroxides, r²SCAN's median miss was 20%, which misses our bar of 15%, LAK's 20% and HSE06's 18%. r²SCAN's were 20 to 26% too small at three Ga, 43% at the one Zn, and up to 17% too large at three O. With semicore potentials, which we tried afterwards, its median miss was 18%. We found none at In or H, or in a film.", "series": "Quadrupole couplings: added H atoms in amorphous In–Zn oxide (In:Zn = 1:2)", "cell": {"name": "cell 7, site 140", "atoms_with_no_defect": "In24 Zn48 O84", "side_Å": 12.44, "film's_density_g/cm³": 6.17}, "charge": "−1", "hydrogen_is": "a hydroxyl", "atoms_within_4_Å_of_the_defect_or_described_below,_by_their_numbers_in_this_cell,_xyz_in_Å": "H 156: 0.00 0.00 0.00; O 104: -0.54 0.48 -0.65; O 132: 1.08 0.31 2.10; Zn 44: -2.07 1.36 0.34; O 99: 1.29 -2.19 0.00; Zn 39: 0.33 1.53 -2.07; Zn 43: -2.10 -0.77 -1.44; O 112: -2.62 -0.56 0.49; Zn 66: 1.37 -1.58 1.81; Zn 58: 2.17 -1.26 -1.45; In 2: 2.46 1.38 0.81; O 134: 1.37 0.00 -2.72; O 140: -0.43 -2.38 2.04; In 21: -0.63 -3.10 -0.03; Zn 60: -1.92 -1.16 2.26; O 97: -0.96 -2.20 -2.11; O 77: 3.32 -0.20 -0.27; O 82: -1.38 2.67 1.56; In 8: 0.43 3.39 0.23; In 20: -0.29 1.62 3.11; O 137: -1.57 1.91 -2.61; Zn 71: 0.04 -1.04 -3.69; O 119: 1.21 3.28 -1.95", "about_this_form": ["In r²SCAN this form's highest filled level lies over the conduction edge or within 0.3 eV of it, so in a larger cell the band may take its electrons.", "Its H is bonded as at charge +1, and metals nearby trap the two further electrons. Except in Ga-rich films with no In, such forms nearly always lie over their site's form at +1 in HSE06, even with the Fermi level at the conduction edge.", "The film doesn't go back once this defect is undone, so its changes include a lasting rearrangement."], "nuclei": [{"nucleus": "²H of atom 156", "is": "a hydroxyl's H", "neighbours_(and_how_many_O_each_metal_has)": "nearest O at 0.969 and 2.38 Å; its O has Zn at 1.97 Å (4 O), Zn at 2.02 Å (4 O), Zn at 2.14 Å (4 O)", "C_Q_MHz": {"r²SCAN": 0.289, "LAK": 0.29, "HSE06": 0.291}, "η": {"r²SCAN": 0.04, "LAK": 0.04, "HSE06": 0.04}}, {"nucleus": "¹⁷O of atom 104", "is": "a hydroxyl's O", "neighbours_(and_how_many_O_each_metal_has)": "Zn at 1.97 Å (4 O), Zn at 2.02 Å (4 O), Zn at 2.14 Å (4 O); H at 0.969 Å", "from_the_defect_Å": 0.97, "in_the_perfect_film": "Zn at 1.89 Å (4 O), Zn at 1.99 Å (5 O), In at 2.11 Å (5 O), In at 2.13 Å (5 O)", "moved_from_there_Å": 1.88, "in_the_perfect_film_in_r²SCAN": {"C_Q_MHz": 2.38, "η": 0.29}, "C_Q_MHz": {"r²SCAN": -6.78, "LAK": -7.11, "HSE06": -6.83}, "η": {"r²SCAN": 0.12, "LAK": 0.1, "HSE06": 0.13}}, {"nucleus": "¹¹⁵In of atom 8", "is": "a metal with a share of the trapped electrons", "neighbours": "O at 2.08, 2.08, 2.32 and 2.36 Å; nearest metal In at 2.91 Å", "from_the_defect_Å": 3.43, "in_the_perfect_film": "O at 2.02, 2.05, 2.11, 2.12 and 2.27 Å; nearest metal Zn at 3.04 Å", "moved_from_there_Å": 0.26, "s_electrons_gained_in_r²SCAN": 0.14, "in_the_perfect_film_in_r²SCAN": {"C_Q_MHz": 108, "η": 0.85}, "C_Q_MHz": {"r²SCAN": -312, "LAK": -335, "HSE06": -342}, "η": {"r²SCAN": 0.82, "LAK": 0.75, "HSE06": 0.76}}, {"nucleus": "¹¹⁵In of atom 2", "is": "a metal with a share of the trapped electrons", "neighbours": "O at 2.10, 2.13, 2.17 and 2.18 Å; nearest metal In at 2.91 Å", "from_the_defect_Å": 2.94, "in_the_perfect_film": "O at 2.09, 2.09, 2.12, 2.13 and 2.26 Å; nearest metal Zn at 2.98 Å", "moved_from_there_Å": 0.35, "s_electrons_gained_in_r²SCAN": 0.07, "in_the_perfect_film_in_r²SCAN": {"C_Q_MHz": -94, "η": 0.29}, "C_Q_MHz": {"r²SCAN": 103, "LAK": 110, "HSE06": 111}, "η": {"r²SCAN": 0.8, "LAK": 0.96, "HSE06": 0.82}}], "other_atoms_within_4_Å": {"columns": "the atom (and its neighbours), its distance from the defect in Å, C_Q in MHz in the perfect film in r²SCAN, the same here in r²SCAN, LAK and HSE06, and η here in r²SCAN", "rows": ["O 132 (In2Zn2, was In2Zn3) 2.38 -2.58 -3.40 -3.33 -3.62 0.68", "Zn 44 (4 O) 2.50 -28.6 25.4 26.0 25.8 0.84", "O 99 (InZn3) 2.54 -1.16 -1.43 -1.44 -1.47 0.55", "Zn 39 (4 O, was 5 O) 2.59 15.9 22.1 22.6 22.4 0.28", "Zn 43 (4 O) 2.65 -14.1 26.8 27.5 27.1 0.46", "O 112 (Zn4, was InZn3) 2.72 3.11 3.35 3.27 3.37 0.91", "Zn 66 (4 O) 2.77 -25.9 14.5 15.0 15.0 0.44", "Zn 58 (4 O) 2.89 9.4 23.0 23.5 23.2 0.57", "O 134 (Zn4) 3.04 2.69 2.90 2.78 2.96 0.59", "O 140 (In2Zn2) 3.16 -3.01 -3.14 -3.03 -3.29 0.95", "In 21 (5 O, was 6 O) 3.16 -155 -201 -200 -214 0.44", "Zn 60 (4 O) 3.18 24.1 -3.8 -3.9 -3.9 0.64", "O 97 (In2Zn2, was In2Zn) 3.20 3.34 2.43 2.33 2.53 0.82", "O 77 (In2Zn) 3.33 4.86 5.17 4.80 5.39 0.77", "O 82 (In2Zn2, was In2Zn) 3.38 4.65 1.94 1.91 2.15 0.31", "In 20 (5 O) 3.52 345 170 166 177 0.66", "O 137 (In2Zn2, was InZn3) 3.59 -1.97 1.41 1.33 1.47 0.21", "Zn 71 (4 O) 3.83 9.5 15.9 16.2 16.3 0.49", "O 119 (In2Zn2) 4.00 1.46 -3.08 -2.99 -3.13 0.72"]}, "run_times": ["r²SCAN ground state, with core levels and field gradients, in VASP, 2 runs (156 to 157 atoms): 575 to 590 s each on 16 vCPUs (AMD EPYC).", "LAK ground state, with core levels and field gradients, in VASP (157 atoms): 1,232 s on 16 vCPUs (Intel Xeon).", "HSE06 ground state, with core levels and field gradients, in VASP (157 atoms): 2,503 s on 16 vCPUs (Intel Xeon)."]}